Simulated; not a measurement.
{"formula": "FeP3O9", "space_group": "Cc", "property": "surface energy and band edges", "of": {"face": "(1 1 0)", "terminations": ["O, with half a plane of O at 0.70 Å, O (out of PO2) at 1.08 Å, PO2 (out of FePO3) at 1.38 Å, P at 1.67 Å, PO3 (out of PO4) at 2.12 Å and Fe at 2.78 Å beneath it as cut", "O, with O (out of PO4) at 0.41 Å, O at 0.92 Å, FeO (out of FePO3) at 1.05 Å, P at 1.29 Å, PO (out of PO2) at 1.46 Å, half a plane of O at 1.74 Å, PO at 2.05 Å, O at 2.18 Å and FeO at 2.73 Å beneath it as cut"]}, "method": {"name": "r²SCAN+U (U = 2.5 eV on Fe) on a slab", "program": "dft"}, "notes": ["The cut isn't flat, but goes round some atoms.", "The cut breaks 8.7 Fe–O (1.99 to 2.02 Å) bonds per nm², for the two new faces together.", "The slab's two sides differ, so its energy and stress are their means, and any pair of numbers is in the order of the terminations.", "With a U, the d or f electrons at a face may have several states, and no other was sought.", "The slab is bare and stoichiometric. A learned potential (PET-OMat) chose its cut.", "The remaining notes are on the crystal's structure and ground state.", "In our tests on oxides, the gap in r²SCAN with a U missed measured ones by 0.5 eV on average, and was about as often too wide as too narrow.", "r²SCAN+U can choose the wrong magnetic order, or give one to a crystal that really has none."], "caution": "Some of these results are doubtful; see the notes after them.", "structure": {"cell": {"a": 13.205, "b": 19.171, "c": 9.456, "beta": 126.96}, "sites": [["Fe", "4a", 0, 0.0786, 0], ["Fe", "4a", 0.0022, 0.4108, 0.0027], ["Fe", "4a", 0.4811, 0.2564, 0.9662], ["P", "4a", 0.1295, 0.1949, 0.3043], ["P", "4a", 0.131, 0.1365, 0.8134], ["P", "4a", 0.1442, 0.4728, 0.8358], ["P", "4a", 0.2245, 0.3552, 0.708], ["P", "4a", 0.2522, 0.3136, 0.256], ["P", "4a", 0.266, 0.0206, 0.7769], ["P", "4a", 0.3479, 0.1379, 0.6556], ["P", "4a", 0.352, 0.1989, 0.1529], ["P", "4a", 0.3627, 0.469, 0.6765], ["O", "4a", 0.0184, 0.2132, 0.3006], ["O", "4a", 0.0314, 0.1084, 0.8261], ["O", "4a", 0.0477, 0.4644, 0.8683], ["O", "4a", 0.0883, 0.1688, 0.6427], ["O", "4a", 0.1004, 0.1622, 0.1405], ["O", "4a", 0.1265, 0.4691, 0.2187], ["O", "4a", 0.1294, 0.3073, 0.565], ["O", "4a", 0.1329, 0.3365, 0.0843], ["O", "4a", 0.1511, 0.0141, 0.1232], ["O", "4a", 0.1523, 0.401, 0.761], ["O", "4a", 0.2168, 0.1435, 0.4647], ["O", "4a", 0.2163, 0.1912, 0.9675], ["O", "4a", 0.2209, 0.26, 0.3548], ["O", "4a", 0.232, 0.0772, 0.8652], ["O", "4a", 0.2622, 0.4079, 0.6158], ["O", "4a", 0.2813, 0.4763, 0.021], ["O", "4a", 0.3329, 0.0625, 0.709], ["O", "4a", 0.3348, 0.2712, 0.2159], ["O", "4a", 0.3383, 0.3672, 0.3875], ["O", "4a", 0.3399, 0.3254, 0.8723], ["O", "4a", 0.3546, 0.1903, 0.7773], ["O", "4a", 0.3654, 0.0225, 0.4297], ["O", "4a", 0.3743, 0.1428, 0.2775], ["O", "4a", 0.3958, 0.5013, 0.3451], ["O", "4a", 0.4514, 0.21, 0.1268], ["O", "4a", 0.4544, 0.1377, 0.6417], ["O", "4a", 0.4718, 0.4462, 0.6792]], "relaxed_in": "r²SCAN+U (U = 2.5 eV on Fe)", "starting_structure": "a measured one from the Crystallography Open Database", "slab": {"atoms": 234, "thickness_A": 27.7, "surface_cell": {"a": 9.46, "b": 11.64, "gamma": 70.1}}}, "values": {"mean_surface_energy_J_per_m2": null, "ionisation_energy_eV": null, "electron_affinity_eV": null}, "ground_state": {"method": "r²SCAN+U", "program": "dft", "energy_above_hull_meV_per_atom": 0, "magnetic_order": "antiferromagnetic"}, "notes_on_the_results": {"notes": ["As cut, the slab has an electric field inside, from a polar cut or from charge that passes between its sides, and it wasn't relaxed. Another termination of this face needn't have one. Such a field tilts a slab's levels, and makes its energy depend on its thickness. So its figures are unreliable, and none is given as a value."], "on_the_method": {"known_error": "None applies, since it gives no value."}}, "run_times": {"this_property": ["The learned potential PET-OMat, first guess at the structure, which DFT may not use (78 atoms): 33 s on 4 vCPUs (AMD EPYC).", "The learned potential PET-OMat, screening and relaxations of candidate slabs, 10 runs: from 10 s (at most 96 atoms) to 22 min (at most 200 atoms, 10 faces) on 16 vCPUs, summing to 55 min.", "r²SCAN+U single point, 12 runs (spin-polarised): from 7.2 min (78 atoms, 240 k-points) to 75 min (234 atoms, 36 k-points, cell with vacuum) on 32 vCPUs, summing to 7.3 h.", "r²SCAN+U single point, 16 runs (spin-polarised): from 44 s (78 atoms, 12 k-points) to 37 min (156 atoms, 25 k-points, cell with vacuum) on 16 vCPUs (AMD EPYC), summing to 2.6 h.", "r²SCAN+U single point (78 atoms, 216 k-points, spin-polarised): 14 min on 16 vCPUs (Intel Xeon).", "r²SCAN+U single point (78 atoms, 240 k-points, spin-polarised): 21 s on one H100 GPU.", "r²SCAN+U single point, 2 runs (spin-polarised): 5.2 min (78 atoms, 252 k-points) and 28 min (156 atoms, 36 k-points, cell with vacuum) on 32 vCPUs (AMD EPYC).", "r²SCAN+U relaxation in a fixed cell (156 atoms, 4 k-points, spin-polarised, cell with vacuum, 8 steps): 8.0 min on 16 vCPUs (AMD EPYC).", "r²SCAN+U relaxation in a fixed cell (156 atoms, 16 k-points, spin-polarised, cell with vacuum, 9 steps): 17 min on 32 vCPUs (AMD EPYC).", "r²SCAN+U relaxation in a fixed cell, 4 runs (spin-polarised, cell with vacuum): from 15 min (234 atoms, 9 k-points, 11 steps) to 83 min (234 atoms, 16 k-points, 19 steps) on 32 vCPUs (AMD EPYC), summing to 2.8 h.", "r²SCAN+U relaxation in a fixed cell, 2 runs (156 atoms, 4 k-points, spin-polarised, cell with vacuum): 14 min (14 steps) and 16 min (25 steps) on 16 vCPUs (AMD EPYC).", "r²SCAN+U single point with band energies, 2 runs (234 atoms, bands at 14 k-points, spin-polarised, cell with vacuum): 32 min (25 k-points) and 55 min (36 k-points) on 32 vCPUs.", "r²SCAN+U single point with band energies, 3 runs (spin-polarised): from 28 s (78 atoms, 6 k-points, bands at 1 k-point) to 18 min (234 atoms, 9 k-points, bands at 14 k-points, cell with vacuum) on 16 vCPUs (AMD EPYC), summing to 20 min.", "HSE06 single point, 2 runs (spin-polarised): 82 s (78 atoms, 6 k-points) and 18 min (156 atoms, 4 k-points, cell with vacuum) on 32 vCPUs.", "HSE06 single point (156 atoms, 4 k-points, spin-polarised, cell with vacuum): 16 min on 16 vCPUs (AMD EPYC).", "Together these used 487 vCPU-hours and 21 s of an H100.", "These runs were for 9 cuts of its faces together."]}}